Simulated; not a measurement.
{"formula": "InCrS3", "space_group": "P2_1/m", "property": "relaxed structure and formation energy", "method": {"name": "r²SCAN+rVV10", "program": "dft", "known_error": "On layered crystals in our tests, it missed measured formation enthalpies by 0.08 eV per atom and volumes by 1.9% on average. Its competing phases and elements may have used any of our builds. Put on one zero, their energies agreed within 0.13 meV per atom in nine of ten, but about one magnetic run in fifty ended in another state."}, "notes": ["The hull is built from a list of measured and predicted phases of these elements, in the same method. Most of those were relaxed by a learned potential and then loosely by DFT, which in a few left the potential's cell as it was.", "In our tests the cohesive energies of 22 transition metals missed by 0.4 eV per atom on average, and a compound carries its elements' errors in proportion.", "A label such as S1 counts that element's sites, in the structure's order.", "The formation energy is relative to fcc In, antiferromagnetic bcc Cr and orthorhombic S₈.", "Our list of phases has no other structure of this formula, so none was compared.", "Its gap is called direct or indirect in the zone of the magnetic cell, which is twice as large as the crystal's primitive cell and folds its bands.", "Without a U, the gap in r²SCAN+rVV10 of a compound with moments on an open d shell can be several times too narrow.", "r²SCAN+rVV10 can choose the wrong magnetic order, or give one to a crystal that really has none."], "caution": "Some of these results are doubtful; see the notes after them.", "values": {"formation_energy_eV_per_atom": -0.845, "energy_above_hull_meV_per_atom": 71, "cohesive_energy_eV_per_atom": 3.97, "band_gap_eV": 1.09, "gap_is_direct": false, "least_direct_gap_eV": 1.46, "density_g_per_cm3": 4.35, "volume_Å3_per_atom": 20.07, "magnetic_order": "antiferromagnetic", "kind_of_order_is_decided_in_this_method": true, "net_moment_μB_per_formula_unit": 0.0, "dimensions_of_bonding": 2, "is_polar": false, "nearest_neighbours_Å": {"Cr–S": 2.4, "In–S": 2.44}, "neighbours": {"In": "6 S (3 at 2.44 to 2.46 and 3 at 2.91 to 3.06 Å)", "Cr": "6 S (3 at 2.40, 1 at 2.44 and 2 at 2.49 Å) [CrS₆ octahedron, angles 84 to 98°]", "S1": "1 Cr at 2.40 Å and 2 In at 2.46 Å", "S2": "2 Cr at 2.40 Å and 1 In at 2.44 Å", "S3": "3 Cr (1 at 2.44 and 2 at 2.49 Å) and 3 In (2 at 2.91 and 1 at 3.06 Å)"}, "shortest_distances_of_other_pairs_Å": {"Cr–Cr": 3.48, "In–In": 3.63, "In–Cr": 3.68}, "lowest_mixture_of_other_formulas": [{"formula": "Cr2S3", "space_group": "R-3", "share_of_atoms": 0.5, "formation_energy_eV_per_atom": -1.059, "structure_is_from": "the Materials Project"}, {"formula": "In2S3", "space_group": "I4_1/amd", "share_of_atoms": 0.5, "formation_energy_eV_per_atom": -0.772, "structure_is_from": "the Materials Project"}], "energy_above_that_mixture_meV_per_atom": 71}, "structure": {"cell": {"a": 6.442, "b": 3.627, "c": 8.591, "beta": 90.7}, "sites": [["In", "2e", 0.0959, 0.25, 0.2317], ["Cr", "2e", 0.4165, 0.25, 0.8382], ["S", "2e", 0.1208, 0.25, 0.6659], ["S", "2e", 0.4585, 0.25, 0.3177], ["S", "2e", 0.7327, 0.25, -0.0015]], "relaxed_in": "r²SCAN+rVV10", "before_relaxation": {"source": "a calculated one from the Alexandria database", "space_group": "P2_1/m", "cell": {"a": 6.46, "b": 3.719, "c": 9.722, "beta": 98.99}, "sites": [["In", "2e", 0.0142, 0.25, 0.2676], ["Cr", "2e", 0.4644, 0.25, 0.8396], ["S", "2e", 0.1785, 0.25, 0.6416], ["S", "2e", 0.3896, 0.25, 0.2743], ["S", "2e", 0.7056, 0.25, 0.0544]]}}, "notes_on_the_results": {"notes": ["DFT reaches this structure both by itself and after a learned potential has taken the relaxation's first steps. No distortion of lower symmetry was looked for, except any that an order of spins or orbitals brings, so the crystal may be unstable against one.", "The crystal's relaxation moved far from the starting structure.", "Through its 6 S, In shares edges with 4 In and 5 Cr, and corners with 3 Cr. Through its 6 S, Cr shares edges with 5 In and 4 Cr, and corners with 3 In.", "The strongest bonds, judged by their lengths, form layers, and the shortest contact between those is S–S at 3.65 Å."]}, "run_times": {"relaxation_and_ground_state": ["The learned potential PET-OMat, first guess at the structure, which DFT may not use (10 atoms): 8 s on 4 vCPUs (Intel Xeon).", "r²SCAN+rVV10 single point, 7 runs (10 atoms): from 9 s (60 k-points, spin-polarised, light settings) to 14 s (72 k-points, spin-polarised, light settings) on 4 vCPUs (AMD EPYC), summing to 80 s.", "r²SCAN+rVV10 single point, 15 runs (spin-polarised): from 5 s (20 atoms, 36 k-points, light settings) to 12 s (20 atoms, 72 k-points, light settings) on 16 vCPUs (AMD EPYC), summing to 1.9 min.", "r²SCAN+rVV10 relaxation, 8 runs (spin-polarised): from 8 s (10 atoms, 36 k-points, 2 steps) to 20 s (20 atoms, 30 k-points, 8 steps) on 16 vCPUs (AMD EPYC), summing to 1.8 min.", "r²SCAN+rVV10 single point with band energies, 4 runs (20 atoms, 90 k-points, spin-polarised): from 15 s (bands at 15 k-points) to 29 s (bands at 72 k-points) on 16 vCPUs (AMD EPYC), summing to 88 s.", "Together these used 88 vCPU-minutes."]}}